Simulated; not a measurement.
{"formula": "ScPd4Al3", "space_group": "R-3m", "property": "optical response and colour of a metal", "method": {"name": "r²SCAN", "program": "dft", "known_error": "In our tests on 21 metals, its reflectance near 633 nm missed the measured one by 4 percentage points in the median, but by 19 to 28 in copper, TiN and AuAl₂, and in an earlier test by 38 in VN."}, "notes": ["The spectrum is that of independent particles, without local fields or spin–orbit coupling. The free electrons' damping isn't calculated, but taken as 0.1 eV. The transitions between bands are smeared by 0.1 eV, and their lifetimes, which would smooth peaks and dips, are left out.", "A reflectance is a flat surface's at normal incidence, and the colour is that of its mirror reflection in daylight. They and ε are means over polarisations. The film is free-standing and has that mean ε, and the sunlight is AM1.5G. The sphere is far smaller than the wavelength, and a value for a range is a mean over photon energy.", "The lowest plasmon is taken as the first energy at which ε₁ rises through zero with an ε₂ under 2, or under 5 if that zero is sharp. The strongest peak of energy loss can lie far higher. Over 8 eV ε₁ often grazes zero, so the plasmon can be many eV wide, and another zero could have counted. Its energy hasn't been tested against measurement."], "values": {"unscreened_plasma_energy_of_free_electrons_eV": 5.96, "least_unscreened_plasma_energy_over_polarisations_eV": 5.74, "polarisation_of_plasmon_and_onset": "none, as they are those of the mean ε", "lowest_plasmon_eV": 15.66, "interband_onset_eV": null, "reflectance_percent": {"450 nm": 45, "550 nm": 50, "633 nm": 51, "650 nm": 51}, "permittivity_at_633_nm": {"ε1": -2.8, "ε2": 13}, "interband_ε2": {"0.5 eV": 51, "0.75 eV": 22, "1 eV": 16, "1.25 eV": 13, "1.5 eV": 12, "2 eV": 13, "3 eV": 8.5, "5 eV": 7.2}, "plasmonic_quality_−ε1/ε2_at_633_nm": 0.22, "colour_CIELAB": {"L*": 76, "a*": -1, "b*": 5, "C*": 5}, "sunlight_absorbed_by_an_opaque_piece_percent": 37, "daylight_through_a_10_nm_film_percent": 35, "width_of_hyperbolic_range_eV": 0.0, "absorption_of_a_small_sphere_in_water_um2_per_um3": {"400 to 700 nm": 24, "700 to 1350 nm": 7.2}, "mean_interband_ε2_from_800_to_2500_nm": 19}, "structure": {"cell": {"a": 4.396, "c": 21.665}, "sites": [["Sc", "3a", 0, 0, 0], ["Pd", "6c", 0, 0, 0.1282], ["Pd", "6c", 0, 0, 0.3814], ["Al", "3b", 0, 0, 0.5], ["Al", "6c", 0, 0, 0.2491]], "relaxed_in": "r²SCAN", "starting_structure": "a calculated one from the Alexandria database"}, "ground_state": {"method": "r²SCAN", "program": "dft", "energy_above_hull_meV_per_atom": 29, "magnetic_order": "none"}, "notes_on_the_results": {"notes": ["The free electrons' plasma energy is 5.96 eV (6.1 across c and 5.7 along c). The mean ε₁ first rises through zero at 3.12 eV, but with an ε₂ of 8.0 that is too damped to count as a plasmon. The lowest zero that is sharp, or has little loss, is the plasmon at 15.66 eV.", "The mean ε₂ of the transitions between bands is already over 1 at 0.3 eV, the lowest energy that is looked at, so no onset is given. A clear window, in which it stays under 1 just above the plasmon, is looked for only where the plasmon lies under 5 eV.", "At 633 nm, by axis, ε is −1.8 + 11i across c and −4.9 + 18i along c. Depending on the polarisation, it reflects 47% across c and 58% along c, a contrast of 11 points.", "The absorption of a small sphere of it in water has no strong, clear peak between 0.5 and 5 eV, but rises to 57 μm² per μm³ by 5 eV. The sphere's plasmon needs ε₁ near −3.5 and a small ε₂.", "From 2.58 eV to 3.18 eV, ε₁ is negative for one polarisation and positive for another, and that is the widest of several such stretches. But to count as hyperbolic it has to be larger in size than ε₂ in both, and no such range is 0.05 eV wide. Within that stretch it comes nearest at 2.76 eV, where ε is 0.72 + 10i across c and −4.1 + 6.9i along c."]}, "run_times": {"this_property": ["r²SCAN single point with independent-particle optics (8 atoms, 500 k-points, 111 bands, k·p interpolation between the k-points): 73 s on 4 vCPUs (AMD EPYC)."]}}